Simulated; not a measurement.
{"film": "amorphous In–Ga oxide (In:Ga = 1:1)", "defect": "one added H", "method": "Plane-wave PAW DFT in VASP 6.6.1, with the potentials In_d, Ga_d_GW, Zn, O and H, at 450 eV, in a periodic amorphous cell of about 72 metal atoms, made self-consistent at the one k-point (¼, ¼, ¼). Each run begins with a rough one in PBEsol, which in a charged cell gives a BRMIX warning, as it starts from neutral atoms. Every run is a single point at a structure that r²SCAN relaxed in our DFT code, in a cell that a learned potential had quenched. A defect's structure is a minimum from a search about one site. It needn't be the lowest there, nor its charge the stable one. The cell has one defect for about 100 O, and a uniform background cancels any charge. Its O are matched to the perfect film's by the least movement, which also names any vacant site, and a distance from the defect is from the nearest of that site and its H. The O K edge is the absorption of X-rays by one O's 1s electron, in the dipole approximation, as the mean of three polarisations. The cell is made self-consistent, without spin, with a whole 1s electron or half of one taken from that O and from the cell, in the meta-GGA r²SCAN or LAK. With that density held, the empty levels are found at four special k-points. A line's energy is its level, plus the cost in total energy of the whole hole in the same functional, plus one constant for each method, which puts crystalline ZnO's highest peak at 537.6 eV, the median of seven published spectra, which span 1.1 eV. Lines are Gaussians, 1 eV wide at half height, and there are no vibrations or excitations of a second electron. Everything is for 528 to 548 eV. The edge is where the cross-section first reaches 0.25 Mb, the mean energy is weighted by it, and a peak is a maximum that stands out by 3% of the highest. An initial-state shift is the depth of r²SCAN's 1s level with no hole, less the mean in the perfect cell. For that, the levels of the half of the atoms that lie furthest from the defect are aligned with the perfect cell's. The O is the hydroxyl's, or at a vacancy the one within 4 Å whose level the vacancy changes most, up or down. It's compared with the O at the same site of the perfect film. A film's spectrum would be the mean over all its O. The initial-state shifts aren't corrected for the charged defect's periodic images or background. In, Ga and Zn count as bonded to O within 2.65, 2.35 and 2.5 Å, and to H within 2.45, 2.2 and 2.25, and H to O within 1.3.", "film's_making": "The film is modelled by 8 cubic, periodic and stoichiometric cells of 180 atoms, with no surface and no hydrogen of their own. A learned potential cooled each from a melt, at 10 K/ps from 1,900 to 700 K, at no pressure. r²SCAN relaxed the cells to zero pressure, though a cube keeps a shear stress of about 1 GPa, and aged them: it put a vacancy (neutral, and +2) or a proton at each O, or a hydride beside each metal atom, relaxed, undid that and relaxed again, and kept any form that was over 0.04 eV lower with no O–O or metal–metal bond. A wider search can still find lower ones. A sputtered or ALD film isn't made so, and its structure may differ.", "known_errors": "At three sites in r²SCAN with a whole hole, a 3×3×3 mesh in place of the four k-points changed the cross-section by 1% on average, and moved the edge and peaks by at most 0.1 eV, though a faint peak can come or go. No larger cell was tried, and no second code has repeated a spectrum.", "lab_check": "Six measured peaks of crystalline β-Ga₂O₃, In₂O₃ and Mg(OH)₂ were compared with our nearest ones. On the scale that we had fixed beforehand, from the highest peaks of ZnO and MgO, r²SCAN's with a whole hole were 1.0 eV off on average, or 30% of the peaks' spacing, which misses our bar of 15%. That matched different peaks of MgO, so after seeing the spectra we set the scale here on ZnO alone. On it the miss is 0.5 eV (15%) with a whole hole in either functional, which is no fresh test. Half a hole does as well on the oxides, but gives no separate first peak in the hydroxide. The heights weren't checked, and we found no measured spectrum of a film like these or of a defect.", "series": "O K edges: added H atoms in amorphous In–Ga oxide (In:Ga = 1:1)", "cell": {"name": "cell 3, site 111", "atoms_with_no_defect": "In36 Ga36 O108", "side_Å": 13.2, "film's_density_g/cm³": 6.02}, "charge": "+1", "hydrogen_is": "a hydroxyl", "atoms_within_4_Å_of_the_defect_or_described_below,_by_their_numbers_in_this_cell,_xyz_in_Å": "H 180: 0.00 0.00 0.00; O 165: 0.87 0.42 0.14; O 111: -1.74 -0.14 -0.88; Ga 44: 1.59 0.69 -1.59; In 14: 0.54 1.86 1.88; O 94: -1.34 1.13 2.08; O 132: 0.39 -0.31 -2.68; O 83: -1.01 -2.57 0.62; Ga 66: -2.34 -1.81 -0.36; Ga 54: -1.40 0.28 -2.64; O 147: 2.73 -0.70 -1.21; In 13: -2.87 0.89 0.71; O 75: 0.36 3.10 0.15; In 21: 2.93 -0.82 1.01; O 90: 1.91 0.36 2.72; O 131: 1.63 -2.30 1.91; O 166: -3.13 -1.14 1.27; O 168: -0.94 2.06 -2.82; In 31: 1.03 -2.24 -2.67; In 10: -1.06 3.47 -1.33; In 29: 0.79 -1.16 3.61; O 177: 2.02 2.27 -2.41; Ga 59: -1.81 -2.69 2.31", "O": "atom 165", "is": "a hydroxyl's O", "neighbours_(and_how_many_O_each_metal_has)": "Ga at 1.90 Å (4 O), In at 2.28 Å (6 O), In at 2.56 Å (7 O); H at 0.979 Å", "from_the_defect_Å": 0.98, "in_the_perfect_film": "Ga at 1.86 Å (4 O), In at 2.23 Å (6 O), In at 2.31 Å (5 O), In at 2.31 Å (6 O)", "moved_from_there_Å": 1.57, "initial-state_shift_in_r²SCAN_eV": 0.67, "of_which_the_change_from_the_perfect_film_eV": 0.47, "absorption_in_the_perfect_film": {"cross-section_in_Mb_at_every_0.5_eV_from_528_eV": {"r²SCAN, whole hole": "0.00 0.00 0.00 0.00 0.00 0.01 0.04 0.13 0.31 0.59 0.86 1.02 1.05 0.96 0.81 0.71 0.76 0.90 0.92 0.76 0.60 0.49 0.50 0.54 0.51 0.49 0.48 0.43 0.38 0.35 0.33 0.32 0.31 0.29 0.27 0.28 0.31 0.31 0.30 0.30 0.34", "r²SCAN, half a hole": "0.00 0.00 0.00 0.00 0.01 0.03 0.09 0.20 0.36 0.57 0.80 0.98 0.98 0.89 0.87 0.86 0.95 1.12 1.13 0.96 0.77 0.70 0.73 0.70 0.65 0.64 0.61 0.54 0.48 0.43 0.40 0.39 0.35 0.33 0.33 0.35 0.35 0.33 0.32 0.35 0.41", "LAK, whole hole": "0.00 0.00 0.00 0.00 0.00 0.01 0.04 0.14 0.32 0.60 0.85 1.01 1.04 0.96 0.83 0.74 0.76 0.84 0.82 0.67 0.53 0.46 0.49 0.54 0.51 0.48 0.46 0.41 0.37 0.34 0.32 0.31 0.30 0.28 0.27 0.29 0.32 0.32 0.30 0.29 0.34"}, "peaks_in_eV_(and_Mb)": {"r²SCAN, whole hole": "533.8 (1.06), 536.8 (0.94), 539.5 (0.54)", "r²SCAN, half a hole": "533.7 (1.01), 536.7 (1.15)", "LAK, whole hole": "533.8 (1.04), 536.7 (0.85), 539.5 (0.54), 546.2 (0.33)"}, "edge_eV": {"r²SCAN, whole hole": 531.87, "r²SCAN, half a hole": 531.68, "LAK, whole hole": 531.83}, "mean_energy_eV": {"r²SCAN, whole hole": 538.14, "r²SCAN, half a hole": 538.34, "LAK, whole hole": 538.11}}, "absorption_with_the_defect": {"cross-section_in_Mb_at_every_0.5_eV_from_528_eV": {"r²SCAN, whole hole": "0.00 0.00 0.00 0.00 0.00 0.00 0.00 0.00 0.01 0.04 0.10 0.21 0.38 0.59 0.84 0.99 1.11 1.27 1.16 0.92 1.01 1.10 0.90 0.77 0.78 0.69 0.62 0.64 0.68 0.61 0.52 0.42 0.32 0.29 0.31 0.31 0.29 0.29 0.33 0.40 0.43", "r²SCAN, half a hole": "0.00 0.00 0.00 0.00 0.00 0.00 0.00 0.01 0.02 0.06 0.12 0.19 0.29 0.46 0.68 0.75 0.69 0.66 0.74 0.82 1.08 1.30 1.19 1.07 1.07 0.99 0.92 0.94 0.95 0.89 0.79 0.59 0.44 0.42 0.40 0.36 0.35 0.37 0.42 0.47 0.47", "LAK, whole hole": "0.00 0.00 0.00 0.00 0.00 0.00 0.00 0.00 0.01 0.03 0.09 0.20 0.35 0.56 0.85 1.09 1.23 1.29 1.12 0.86 0.90 1.01 0.88 0.74 0.74 0.67 0.59 0.60 0.65 0.63 0.53 0.45 0.35 0.30 0.30 0.30 0.29 0.29 0.31 0.37 0.42"}, "peaks_in_eV_(and_Mb)": {"r²SCAN, whole hole": "536.6 (1.28), 538.4 (1.11), 542.0 (0.68)", "r²SCAN, half a hole": "535.4 (0.75), 538.5 (1.31), 541.8 (0.96)", "LAK, whole hole": "536.4 (1.29), 538.5 (1.01), 542.1 (0.66)"}, "edge_eV": {"r²SCAN, whole hole": 533.62, "r²SCAN, half a hole": 533.84, "LAK, whole hole": 533.69}, "mean_energy_eV": {"r²SCAN, whole hole": 539.39, "r²SCAN, half a hole": 540.15, "LAK, whole hole": 539.37}}, "change_from_the_perfect_film_eV": {"edge": {"r²SCAN, whole hole": 1.75, "r²SCAN, half a hole": 2.16, "LAK, whole hole": 1.86}, "mean energy": {"r²SCAN, whole hole": 1.25, "r²SCAN, half a hole": 1.81, "LAK, whole hole": 1.25}}, "run_times": ["r²SCAN ground state, with core levels and field gradients, in VASP, 2 runs (180 to 181 atoms): 501 to 839 s each on 16 vCPUs (AMD EPYC, Intel Xeon).", "r²SCAN single point with a core hole, and its absorption at that density, in VASP, 2 runs (180 to 181 atoms): 2,622 to 3,050 s each on 16 vCPUs (AMD EPYC).", "r²SCAN single point with half a core hole, and its absorption at that density, in VASP, 2 runs (180 to 181 atoms): 1,805 to 2,348 s each on 16 vCPUs (AMD EPYC).", "LAK single point with a core hole, and its absorption at that density, in VASP, 2 runs (180 to 181 atoms): 2,350 to 2,953 s each on 16 vCPUs (AMD EPYC).", "LAK ground state, with core levels and field gradients, in VASP, 2 runs (180 to 181 atoms): 693 to 795 s each on 16 vCPUs (Intel Xeon)."]}